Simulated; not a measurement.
{"material": "amorphous Zn₆₄Sn₃₁Ga₅ oxide", "nominal_atomic_percent": {"Ga": 2.14, "O": 57.17, "Sn": 13.28, "Zn": 27.41}, "how_its_cells_were_made": "The learned potential PET-MAD-S 1.6 cooled 6 melts of about 98 atoms (starting temperature 3200 to 3600 K) at 69 to 220 K/ps, with its pressure corrected to DFT's, to 45% of their starting temperature, and then to 300 K in a few ps. VASP, in r²SCAN+rVV10 without spin, then relaxed each glass's atoms and volume at 0 K. Springs kept the hot anions from pairing. So fast a quench leaves more disorder than a real glass has, and the composition may really crystallise or unmix.", "cell": "Number 1 of 6. One cell's values scatter about the glass's.", "atoms_in_the_cell": {"Ga": 2, "O": 56, "Sn": 13, "Zn": 27}, "structure": {"method": "A learned potential's quench, last relaxed in r²SCAN+rVV10 by our DFT code.", "cubic_cell_side_angstrom": 10.579, "positions_angstrom": {"Ga": [[8.45, 3.9, 2.15], [1.3, 0.56, 1.54]], "O": [[6.91, 7.25, 0.21], [1.53, 5.4, 1.91], [2.97, 10.47, 2.3], [1.25, 3.87, 5.12], [4.05, 4.66, 0.98], [5.85, 6.26, 4.86], [2.44, 7.95, 3.5], [8.76, 5.73, 5.72], [6.04, 0.78, 6.24], [10.57, 8.7, 5.43], [5.2, 2.69, 2.15], [4.69, 6.79, 2.32], [7.68, 8.5, 6.15], [0.52, 9.52, 2.39], [3.54, 1.55, 4.97], [7.01, 5.11, 2.2], [0.73, 6.16, 9.75], [8.03, 8.21, 3.23], [4.68, 8.82, 7.44], [2.11, 2.31, 2.27], [3.59, 4.64, 4.06], [3.25, 6.87, 6.14], [1.91, 3.86, 9.89], [3.9, 6.44, 9.45], [7.18, 1.83, 9.41], [8.93, 7.5, 8.63], [9.46, 4.78, 0.97], [9.96, 10.06, 9.96], [1.84, 0.67, 10.29], [2.4, 9.79, 5.81], [4.31, 2.17, 10.11], [5.59, 9.49, 2.1], [2.26, 7.75, 0.83], [7.74, 2.49, 1.2], [10.19, 1.38, 1.57], [9.94, 2.3, 9.43], [10.26, 6.44, 3.7], [9.52, 0.16, 7.42], [1.48, 1.76, 7.55], [7.87, 10.27, 1.12], [5.1, 9.09, 4.79], [4.07, 0.78, 7.99], [9.03, 4.72, 8.63], [6.18, 4.64, 9.8], [0.37, 0.88, 4.56], [0.83, 6.25, 6.83], [1.57, 8.91, 8.38], [9.03, 3.41, 3.79], [9.77, 7.61, 1.15], [3.75, 3.99, 7.19], [4.36, 9.17, 10.46], [8.12, 0.45, 4.22], [7.62, 3.14, 6.58], [6.86, 9.75, 9.02], [6.04, 3.59, 4.58], [6.35, 6.05, 7.46]], "Sn": [[5.83, 7.78, 6.22], [0.82, 7.29, 2.33], [6.03, 2.91, 0.22], [3.76, 8.63, 1.98], [1.59, 8.06, 6.49], [7.0, 4.88, 5.84], [4.24, 10.47, 6.12], [8.84, 1.09, 0.09], [2.46, 5.78, 0.14], [0.62, 0.31, 8.61], [6.41, 9.2, 0.26], [5.18, 4.66, 2.86], [10.48, 4.3, 9.96]], "Zn": [[8.48, 2.85, 8.19], [5.33, 6.15, 0.41], [10.35, 7.95, 9.89], [3.49, 8.29, 8.88], [8.1, 6.78, 1.86], [4.29, 3.25, 5.46], [6.74, 9.58, 3.76], [10.16, 4.77, 4.67], [9.6, 1.58, 3.4], [9.66, 6.18, 7.44], [7.18, 1.88, 5.13], [2.29, 5.09, 6.32], [1.42, 9.82, 4.12], [3.78, 6.72, 4.27], [3.68, 0.29, 9.86], [6.12, 0.74, 8.15], [9.01, 7.58, 4.83], [1.85, 4.02, 3.23], [3.08, 2.52, 8.33], [9.52, 10.42, 5.54], [4.83, 5.12, 8.33], [3.83, 1.49, 3.0], [2.95, 2.92, 0.7], [9.21, 9.33, 2.14], [1.5, 1.96, 5.62], [8.36, 9.2, 7.89], [7.61, 6.11, 9.21]]}}, "density": {"method": "The volume that VASP's r²SCAN+rVV10 gave after the learned potential's quench.", "known_error": "It was 4% from the measured density (root mean square) in 45 oxide glasses and dense films.", "g_per_cm3": 6.09}, "thermal_conductivity": {"method": "Calculated by the harmonic theory of Allen and Feldman, in r²SCAN+rVV10 without spin, by our plane-wave PAW DFT code. That relaxed the cell's atoms again at its volume, to 0.003 eV/Å, and found its force constants by perturbation theory, at 500 eV and Γ. They were interpolated to 4×4×4 wavevectors, with the long-ranged forces of the Born charges. A mode's diffusivity sums its couplings to the others by the heat flux, and we gave that sum's delta function a Gaussian's standard deviation of 1 meV, which is four spacings of the lower half of the modes. The modes have Bose–Einstein statistics, and the structure is frozen at every temperature. Anharmonicity, the long free paths of sound waves, any electrons' heat and a film's interfaces are left out.", "known_error": "It usually reads low, and it failed its check on films. For about 55 bulk oxide glasses at room temperature, it gave a median 0.8 of the measured value, and 0.65 to 1.1 for eight in ten. About a quarter of those were measured as diffusivities, which we multiplied by our own heat capacities. For 19 oxide and nitride films the median was 0.8 too, but that range was 0.5 to 1.6, and it predicted the changes between one laboratory's films no better than assuming none. In–Zn and In–Ga–Zn oxides read 0.45 to 0.75, and no oxide of Hf or Zr could be checked. Other temperatures are nearly unchecked, and the cold values can be much lower still, as Si₃N₄'s was at 100 K.", "at_300_k_w_per_m_k": 0.802, "along_x_y_and_z_at_300_k_w_per_m_k": [0.858, 0.8, 0.747], "by_temperature_w_per_m_k": {"100 K": 0.461, "150 K": 0.6, "200 K": 0.693, "250 K": 0.758, "300 K": 0.802, "400 K": 0.855, "500 K": 0.883, "600 K": 0.9}}, "dielectric_response": {"method": "Perturbation theory in r²SCAN+rVV10 by our DFT code, on a shifted 2×2×2 mesh, with the ions' part from the harmonic modes at Γ. One soft mode can dominate that part in a cell.", "known_error": "These weren't themselves checked against measurements. In 356 oxide cells both constants were a median 2% above those of a method in VASP, whose static constant erred by about 25% against measured oxides. That one was 1.6 to 1.8 times too high for five of nine films with much La or Zr, and only 0.4 to 0.6 of the four highest measured constants, those of Nb₂O₅, SrTa₂O₆, LaLuO₃ and a bismuth borate.", "electronic_dielectric_constant": 4.33, "static_dielectric_constant": 14.7, "mean_born_charges_e": {"Ga": 3.03, "O": -2.07, "Sn": 3.91, "Zn": 2.18}}, "notes_on_the_results": {"remarks": ["1 of the 6 melts showed Bragg peaks at first, and ended amorphous only when cooled again, faster."]}, "run_times": ["r²SCAN+rVV10 relaxation, perturbation theory with a field and Allen–Feldman sums in our DFT code (98 atoms): 601 s on 16 vCPUs (AMD EPYC)."]}